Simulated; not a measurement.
{"formula": "MgPt2Al", "space_group": "Fm-3m", "property": "orbital make-up of the electronic states", "method": {"name": "r²SCAN, with Löwdin's projections of the states", "program": "our DFT code", "known_error": "In our tests on 61 crystals, our DFT code and VASP agreed within 0.05 eV on a centre and 1 point on a share nine times in ten, but another choice of orbitals often changes a share by 10 to 60% of itself, and typically moves a centre by 0.1 eV, or by 0.3 for an early metal's d and 0.7 for a metal's p."}, "notes": ["Our DFT code projects the states on free atoms' orbitals, made orthogonal by Löwdin's method, and our own script averages over energy, so counts and shares are approximate.", "A shell's centre is the mean energy of the middle 80% of its filled states, over all its element's atoms, and its marks are the means around their 10% and 90% points. Its count includes its share of the bonds, so a formally empty shell has one too.", "Energies are from the Fermi level, and states are counted down to −12 eV, or −17 for Al 3p. A shell may have gaps between its marks, so its centre is a mean and needn't be a level. Weight in a distant band can pull a mark far out, and the centre too.", "Densities of states are of both spins, and are converged to about 5%, except beside narrow peaks and in dips. Those at the Fermi level are averaged over about 0.1 eV, so beside a steep edge they take in its tail.", "The rest of the states lies in shells that aren't named, such as most elements' outer s, or in no orbital, as between the atoms. Most metals' empty p shells aren't projected on, so their neighbours' counts and shares take in part of that weight.", "These states are calculated without spin–orbit coupling, which would split Pt 5d."], "structure": {"cell": {"a": 6.189}, "sites": [["Mg", "4a", 0, 0, 0], ["Pt", "8c", 0.25, 0.25, 0.25], ["Al", "4b", 0.5, 0.5, 0.5]], "relaxed_in": "r²SCAN", "starting_structure": "a calculated one from the Alexandria database"}, "values": {"filled_shells": {"Pt 5d": {"electrons_per_atom": 9.2, "centre_eV": -3.91, "lower_mark_eV": -5.8, "upper_mark_eV": -2.1}, "Al 3p": {"electrons_per_atom": 2.5, "centre_eV": -4.5, "lower_mark_eV": -7.5, "upper_mark_eV": -0.9}}, "states_at_the_fermi_level_per_eV_per_atom": 0.37, "mean_states_per_eV_per_atom_in_ranges_from_the_fermi_level": {"−1.5 to 0 eV": 0.29, "−0.3 to 0 eV": 0.42, "0 to 0.3 eV": 0.34, "0 to 1.5 eV": 0.28}, "shares_at_the_fermi_level_percent": {"Pt 5d": 46, "Al 3p": 26, "the rest": 28}, "states_at_the_fermi_level_per_eV_per_atom_of_its_element": {"Pt 5d": 0.34, "Al 3p": 0.38}}, "ground_state": {"method": "r²SCAN", "program": "our DFT code", "energy_above_hull_meV_per_atom": 54, "magnetic_order": "none"}, "notes_on_the_results": {"notes": ["Within 1.5 eV of the Fermi level the density of states, per eV and atom and averaged over about 0.1 eV, is highest (0.60) at −0.45 eV. It stays above half of that from −0.62 to +0.42 eV. Within 1.5 eV of the Fermi level it is lowest (0.12) at −1.00 eV.", "The remaining notes are on the crystal's structure and ground state.", "The crystal lies 54 meV per atom above another structure of this formula, one from Alexandria in space group P4/mmm."]}, "run_times": {"this_property": ["Our DFT code, r²SCAN single point with density of states (4 atoms, 10×10×10 k-mesh, 18×18×18 k-mesh for the density of states): 12 s on 4 vCPUs (Intel Xeon)."]}}